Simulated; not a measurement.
{"formula": "SrVHO2", "space_group": "P4/mmm", "property": "band gap", "method": {"name": "HSE06, without phonons or spin–orbit coupling", "program": "dft", "known_error": "In our tests on seven magnetic oxides of Ti or V, HSE06's gap was 0.9 to 2.2 eV wider than the measured one."}, "notes": ["Whether the gap is direct is judged in the zone of the magnetic cell, which is twice as large as the crystal's primitive cell and folds its bands.", "HSE06 can hold up moments and open a false gap in a compound that is really a metal, as many with one d electron or a mixed valence are.", "The remaining notes are on the crystal's structure and ground state.", "r²SCAN can choose the wrong magnetic order, or give one to a crystal that really has none."], "structure": {"cell": {"a": 3.929, "c": 3.661}, "sites": [["Sr", "1a", 0, 0, 0], ["V", "1d", 0.5, 0.5, 0.5], ["O", "2e", 0, 0.5, 0.5], ["H", "1c", 0.5, 0.5, 0]], "relaxed_in": "r²SCAN", "starting_structure": "a calculated one from the Open Quantum Materials Database"}, "values": {"band_gap_eV": 2.21, "gap_type": "indirect", "least_direct_gap_eV": 2.49}, "ground_state": {"method": "r²SCAN", "program": "dft", "energy_above_hull_meV_per_atom": 0, "band_gap_eV": 0.31, "magnetic_order": "antiferromagnetic"}, "run_times": {"this_property": ["HSE06 single point with band energies (10 atoms, 75 k-points, bands at 5 k-points, spin-polarised): 20 s on 16 vCPUs (AMD EPYC)."]}}